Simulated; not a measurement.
{"formula": "BaAgScSe3", "space_group": "Pnma", "property": "spin–orbit splittings at the band edges", "method": {"name": "r²SCAN with spin–orbit coupling", "program": "dft", "known_error": "In our tests on 11 semiconductors with no atom heavier than tellurium, r²SCAN's split-off energies were typically 5% under the measured ones (in Carrier and Wei, arXiv:cond-mat/0403409), while its gaps are usually too narrow, and its spin splittings have had only one test against measurement (Sakano et al., arXiv:1205.3005)."}, "notes": ["The bands, and so the gap, were made self-consistent with spin–orbit coupling, with no atom moved.", "The crystal has an inversion, which with time reversal keeps every level twofold, so no band's spins are split.", "The remaining notes are on the crystal's structure and ground state.", "r²SCAN+rVV10 puts Cu's and Ag's filled d levels too high, so such a compound's gap is typically 0.6 to 1.1 eV too narrow, and can close."], "values": {"r²SCAN_gap_without_the_coupling_eV": 1.07, "r²SCAN_gap_with_the_coupling_eV": 1.04, "valence_top_at": "Γ", "conduction_bottom_at": "Γ", "valence_spin_splitting_meV": 0, "valence_spin_splitting_coefficient_α_eV_Å": 0, "conduction_spin_splitting_meV": 0, "conduction_spin_splitting_coefficient_α_eV_Å": 0}, "structure": {"cell": {"a": 14.058, "b": 4.133, "c": 10.495}, "sites": [["Ag", "4c", 0.0066, 0.25, 0.0916], ["Ba", "4c", 0.2677, 0.25, 0.548], ["Sc", "4c", 0.4834, 0.25, 0.8357], ["Se", "4c", 0.1096, 0.25, 0.862], ["Se", "4c", 0.1399, 0.25, 0.2662], ["Se", "4c", 0.4075, 0.25, 0.0696]], "relaxed_in": "r²SCAN+rVV10", "starting_structure": "a calculated one from the Open Quantum Materials Database"}, "ground_state": {"method": "r²SCAN+rVV10", "program": "dft", "energy_above_hull_meV_per_atom": 0, "magnetic_order": "none"}, "notes_on_the_results": {"notes": ["Without the coupling, neither edge is a threefold level that lies clear of the other bands, so no split-off energy is given."]}, "run_times": {"this_property": ["r²SCAN single point (24 atoms, 20 k-points): 19 s on 4 vCPUs (AMD EPYC).", "r²SCAN single point (24 atoms, 72 k-points): 16 s on 16 vCPUs (AMD EPYC).", "r²SCAN single point with band energies (24 atoms, 20 k-points, bands at 45 k-points): 18 s on 16 vCPUs (AMD EPYC).", "r²SCAN single point with band energies (24 atoms, 20 k-points, bands at 4 k-points): 25 s on 4 vCPUs (AMD EPYC).", "r²SCAN+SOC single point with band energies (24 atoms, 20 k-points, with a search for the band edges over many further k-points): 45 s on 16 vCPUs (AMD EPYC).", "Together these used 24 vCPU-minutes."]}}